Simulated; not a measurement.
{"formula": "PbI2", "space_group": "P-3m1", "property": "lattice thermal conductivity", "of": {"temperature_K": 300}, "method": {"name": "the phonons' Boltzmann equation with three-phonon, four-phonon and isotope scattering, and wave-like tunnelling between branches, on forces from r²SCAN+rVV10", "program": "The DFT code, phono3py 4.13 and FourPhonon 1.3, with our own scripts for the force constants", "known_error": "In our test of r²SCAN+rVV10 near 300 K on 14 crystals of layers or chains, and none of molecules, it was typically a factor of 1.4 from the measured value, and mostly too high."}, "notes": ["The conductivity is a mean over directions, for the perfect lattice as it is at 0 K, whether or not that survives to this temperature.", "The force constants were fitted to the forces in 96 randomly displaced supercells, with Born charges found by perturbation theory with r²SCAN.", "Across weak bonds the value is the least sure: in three layered crystals, other random supercells moved it by 11 to 24%, and the ratio of the best direction to the worst by up to 37%.", "The strongest bonds set the cubic forces' share, which says little of a loosely held atom.", "The carriers' medians are weighted by the heat that each mode carries, and that of the free path needn't be the product of the other two. These medians follow whichever modes still carry the heat, so more scattering can raise them.", "Branches are counted from the lowest at each wavevector.", "The phonons' mesh has 5,733 wavevectors, and a listed mode's share of the heat is that of all its equivalent wavevectors together. The modes nearest Γ also stand for the longer waves that the mesh misses, so their shares, and those of the lowest frequencies, depend on the mesh. The four-phonon rates are sampled at random, so the lifetime and share of a mode that is scattered mostly that way can be far off.", "Tunnelling between branches is in the conductivity, and is left out of the shares of the heat and of the medians.", "Wavevectors q are in the reciprocal axes of the conventional cell.", "The vibrations are calculated without spin–orbit coupling, which can shift them with such heavy atoms.", "The remaining notes are on the crystal's structure and ground state.", "Without spin–orbit coupling, the gap in r²SCAN+rVV10 of a halide of Tl or Pb is typically about 10% too narrow.", "With spin–orbit coupling a gap in r²SCAN+rVV10 is usually too narrow, so it needn't be nearer the real one than the gap without."], "caution": "Some of these results are doubtful; see the notes after them.", "structure": {"cell": {"a": 4.56, "c": 7.053}, "sites": [["Pb", "1a", 0, 0, 0], ["I", "2d", "1/3", "2/3", 0.2667]], "relaxed_in": "r²SCAN+rVV10", "starting_structure": "a measured one from the Crystallography Open Database"}, "values": {"conductivity_W_per_m_K": 0.83, "conductivity_by_axis_W_per_m_K": {"a": 1.0, "b": 1.0, "c": 0.5}, "isotopically_pure_conductivity_W_per_m_K": 0.83, "conductivity_in_100_nm_grains_W_per_m_K": 0.67, "conductivity_by_axis_within_one_100_nm_grain_W_per_m_K": {"a": 0.82, "b": 0.82, "c": 0.37}, "frequency_below_which_heat_is_carried_in_100_nm_grains_cm-1": {"50%": 25, "90%": 87}, "percent_of_heat_by_the_lowest_three_branches_in_100_nm_grains": 82, "lattice_thermal_diffusivity_mm2_per_s": 0.86, "isochoric_heat_capacity_MJ_per_m3_K": 0.97, "heat_carriers": {"median_free_path_nm": 13, "median_speed_km_per_s": 1.1, "median_lifetime_ps": 11, "percent_of_heat_capacity_that_carries_half_the_heat": 2.8}, "frequency_below_which_heat_is_carried_cm-1": {"50%": 22, "90%": 80}, "percent_of_heat_by_frequency_cm-1": {"0 to 10": 20, "10 to 20": 24, "20 to 30": 23, "30 to 40": 15, "40 to 50": 4, "50 to 60": 0, "60 to 70": 2, "70 to 80": 3, "80 to 90": 3, "90 to 100": 3, "over 100": 4}, "percent_of_heat_by_branch": {"1": 23, "2": 31, "3": 32, "4": 0, "5": 3, "6": 0, "7 to 9": 11}, "modes_that_carry_the_most_heat": [{"branch": 3, "at": "q = (1/21, 0, 0)", "equivalent_wavevectors": 6, "frequency_cm-1": 8, "speed_km_per_s": 2.1, "lifetime_ps": 83, "percent_of_heat": 3.2}, {"branch": 2, "at": "q = (1/21, 0, 0)", "equivalent_wavevectors": 6, "frequency_cm-1": 5, "speed_km_per_s": 1.3, "lifetime_ps": 130, "percent_of_heat": 1.9}, {"branch": 2, "at": "q = (0, 1/21, 1/13)", "equivalent_wavevectors": 6, "frequency_cm-1": 5, "speed_km_per_s": 1.1, "lifetime_ps": 180, "percent_of_heat": 1.6}, {"branch": 3, "at": "q = (0, 0, 1/13)", "equivalent_wavevectors": 2, "frequency_cm-1": 7, "speed_km_per_s": 1.8, "lifetime_ps": 130, "percent_of_heat": 1.2}, {"branch": 1, "at": "q = (1/21, 0, 1/13)", "equivalent_wavevectors": 6, "frequency_cm-1": 6, "speed_km_per_s": 1.1, "lifetime_ps": 130, "percent_of_heat": 1.2}, {"branch": 2, "at": "q = (1/21, 1/21, 1/13)", "equivalent_wavevectors": 12, "frequency_cm-1": 9, "speed_km_per_s": 1.4, "lifetime_ps": 46, "percent_of_heat": 1.1}, {"branch": 3, "at": "q = (1/21, 0, 1/13)", "equivalent_wavevectors": 6, "frequency_cm-1": 10, "speed_km_per_s": 1.8, "lifetime_ps": 50, "percent_of_heat": 1.1}, {"branch": 1, "at": "q = (0, 1/21, 1/13)", "equivalent_wavevectors": 6, "frequency_cm-1": 4, "speed_km_per_s": 0.81, "lifetime_ps": 210, "percent_of_heat": 1.0}], "heat_capacity_weighted_anharmonic_linewidth_percent_of_frequency": 4.7, "cubic_forces_at_classical_thermal_displacements_percent_of_harmonic": 28, "four_phonon_percent_of_heat_carrying_phonons_scattering": 18, "tunnelling_percent_of_conductivity": 6}, "ground_state": {"method": "r²SCAN+rVV10", "program": "dft", "energy_above_hull_meV_per_atom": 0, "magnetic_order": "none"}, "notes_on_the_results": {"notes": ["The conductivity would be 25% higher without four-phonon scattering, and 4% lower in the relaxation-time approximation.", "Our own correction for the longest sound waves, which phono3py's mesh samples poorly, gives 6% of the conductivity.", "The grains' walls are taken to scatter every phonon. The conductivity in grains includes 0.05 W/(m K) of tunnelling, which was calculated again with the walls' scattering added to the modes' widths. The values by axis within one grain include tunnelling.", "Tunnelling isn't calculated again for the mean values without four-phonon scattering and with one isotope of each element, but is held at 0.05 W/(m K).", "By the fitted force constants, the lowest optical mode at Γ is 59 cm⁻¹, moving the atoms mostly perpendicular to c, with 55% of its kinetic energy on Pb and 45% on I; and the lowest mode of the waves that double the cell, at A, is 15 cm⁻¹, moving the atoms mostly perpendicular to c, with 54% of its kinetic energy on Pb and 46% on I. Under 40 cm⁻¹ the fit can be off by tens of cm⁻¹, and can hide a weak instability. A mode can be low because its atoms are heavy, so these shares needn't show which atom is held most loosely.", "At 300 K its phonons are strongly damped. Heat then also shifts their frequencies, which is left out, and can change the value by a third or more.", "A separate calculation of its harmonic spectrum, by frozen waves, found no imaginary mode at its own wavevectors."]}, "run_times": {"this_property": ["Drawing of randomly displaced supercells: 1 s on 4 vCPUs (Intel Xeon).", "r²SCAN+rVV10 single point, 82 runs: from 9 s (18 atoms, 4 k-points) to 28 s (30 atoms, 4 k-points) on 4 vCPUs (AMD EPYC), summing to 24 min.", "r²SCAN+rVV10 single point, 18 runs: from 5 s (24 atoms, 2×2×2 k-mesh) to 15 s (27 atoms, 2×2×2 k-mesh) on 16 vCPUs (AMD EPYC), summing to 3.2 min.", "r²SCAN DFPT permittivity and Born charges with their ground state (3 atoms, 144 k-points, further k-points of its own for the field's response): 25 s on 4 vCPUs (AMD EPYC).", "phono3py and FourPhonon, phonon Boltzmann transport with three-phonon scattering and randomly sampled four-phonon processes, after a fit of force constants to given forces (3 atoms, 5,733 three-phonon q-points): 5.5 min on 16 vCPUs (AMD EPYC).", "Together these used 4.0 vCPU-hours."]}}